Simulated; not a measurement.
{"formula": "FeTe2", "space_group": "Pnnm", "property": "quasiparticle band gap", "method": {"name": "G₀W₀ from r²SCAN with the DFT code's correction for the incomplete basis, without phonons or spin–orbit coupling, but for the values that name the coupling", "program": "The DFT code, with the basis correction from", "known_error": "In our tests on 9 compounds of Fe, Co or Ni, G₀W₀ from r²SCAN with the basis correction and the self-energy's diagonal alone missed 9 measured band gaps by 0.3 eV on average (by 35% in the median) and by 0.4 at worst, and was too wide in 8 and too narrow in 1. Spin–orbit coupling was included in 7 of those tests."}, "notes": ["If the gap lies between d levels of Fe, it is among the least sure in GW, and can change by over 0.5 eV with the functional that GW starts from.", "For the gap with spin–orbit coupling, each band edge is moved as the coupling moves it in r²SCAN.", "Coordinates of k are in the reciprocal axes of the conventional cell."], "structure": {"cell": {"a": 5.246, "b": 6.246, "c": 3.88}, "sites": [["Fe", "2a", 0, 0, 0], ["Te", "4g", 0.2241, 0.363, 0]], "relaxed_in": "r²SCAN", "starting_structure": "a calculated one from the Materials Project"}, "values": {"band_gap_eV": 0.63, "gap_type": "indirect", "valence_top_at": "near k = (0.33, 0, 0)", "conduction_bottom_at": "zone-boundary point k = (0, 0.5, 0.5)", "least_direct_gap_eV": 1.11, "least_direct_gap_at": "near k = (0.19, 0, 0)", "numerical_error_eV": 0.26, "quasiparticle_weight_at_valence_top": 0.75, "quasiparticle_weight_at_conduction_bottom": 0.67, "gap_between_the_same_states_in_r²SCAN_eV": 0.44, "gap_between_the_same_states_with_bare_exchange_eV": 7.2, "band_gap_with_spin_orbit_eV": 0.6, "least_direct_gap_with_spin_orbit_eV": 1.16}, "measured": ["Measured: band gap 0.35 eV (electrical transport).", "Measured: band gap 0.92 eV (thermal gap).", "Measured: band gap 0.92 eV (marcasite, polycrystal, thermal gap, from data above 600 K)."], "ground_state": {"method": "r²SCAN", "program": "dft", "energy_above_hull_meV_per_atom": 25, "band_gap_eV": 0.43, "band_gap_with_spin_orbit_eV": 0.41, "magnetic_order": "none"}, "notes_on_the_results": {"notes": ["On 128 k-points, with the screening and the empty bands cut off at 100 eV, G₀W₀'s gap is an unconverged 1.18 eV between the final edge states. Extrapolating the mesh, from 64 and 128 points, changes that by 0.00 eV. The DFT code's own correction for the incomplete basis, taken from two further runs on that finer mesh, one without it and one with it and with the program's own choice of bands and screening cutoff, changes it by −0.54 eV. An edge lies between the mesh's points, where the correction is interpolated. The numerical error is about ±0.26 eV, mostly from the basis. The basis's share of that error isn't measured for this crystal, but is taken as 40% of the correction, and at least 0.25 eV.", "The compact d levels of Fe converge very slowly with the basis in GW, so where they form a band edge, the gap rests on the DFT code's correction for that basis, and may be off by a few tenths of an eV.", "As is usual, this G₀W₀ takes only the self-energy's diagonal, and linearises the quasiparticle equation. The weights Z are from the runs without the basis correction.", "The DFT code gives the quasiparticle levels and their correction for the basis, and our own scripts extrapolate them in k-points and interpolate them onto a denser mesh of k-points."]}, "run_times": {"this_property": ["G₀W₀@r²SCAN quasiparticle energies with their ground state (6 atoms, 64 k-points, 337 bands, 100 eV screening cutoff): 39 s on 4 vCPUs (Intel Xeon).", "G₀W₀@r²SCAN quasiparticle energies with their ground state (6 atoms, 128 k-points, 337 bands, 100 eV screening cutoff): 29 s on 16 vCPUs (AMD EPYC).", "r²SCAN single point with band energies, 2 runs (6 atoms, 200 k-points): 7 s (bands at 34 k-points) and 8 s (bands at 3 k-points) on 4 vCPUs (Intel Xeon).", "G₀W₀@r²SCAN quasiparticle energies without the basis correction, with their ground state (6 atoms, 128 k-points, 337 bands, 100 eV screening cutoff): 98 s on 16 vCPUs (Intel Xeon).", "G₀W₀@r²SCAN quasiparticle energies with the basis correction, with their ground state (6 atoms, 128 k-points, 237 bands, 100 eV screening cutoff): 1.7 min on 16 vCPUs (Intel Xeon).", "r²SCAN+SOC single point with band energies (6 atoms, 120 k-points, with a search for the band edges over many further k-points): 7 s on 16 vCPUs (Intel Xeon).", "Together these used 67 vCPU-minutes."]}}